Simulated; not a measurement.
{"formula": "Zr6Fe23", "space_group": "Fm-3m", "property": "surface energy and work function", "of": {"face": "(1 1 1)", "terminations": ["3 Fe, with Fe at 0.92 Å beneath it as cut", "Fe, with 3 Fe at 0.26 Å beneath it as cut"]}, "method": {"name": "r²SCAN on a slab", "program": "dft", "known_error": "In our r²SCAN tests on four faces of Fe and Ni, work functions were 0.25 to 1.0 eV too low, and Fe's mean surface energy matched measurement; other magnets' are untested."}, "notes": ["The slab was started in the crystal's magnetic order, and no other was tried at the face.", "The surface stress is rough: in our test on one face of a metal, it went from 0.8 to 1.9 N/m with the mesh and the thickness.", "The moments are sizes, for each element's outermost atoms, however deep those lie. Each is within a sphere whose radius is about 0.4 of its atom's shortest bond, so a change in that bond at the face changes the value by that alone.", "The cut breaks 30.1 Fe–Fe (2.40 to 2.57 Å), 20.1 Zr–Fe (2.90 to 2.99 Å) and 10.0 Zr–Zr (3.40 Å) bonds per nm², for the two new faces together.", "The slab's two sides differ, so its energy and stress are their means, and any pair of numbers is in the order of the terminations.", "The slab is bare and stoichiometric. A learned potential (PET-OMat) chose its cut and starting positions, from which r²SCAN relaxed it, with its middle held. A reconstruction may have been missed, and no other thickness was tried.", "The remaining notes are on the crystal's structure and ground state.", "r²SCAN puts the magnetic metals Cr, Fe and Co too low in energy beside many of their compounds, so one that has been made can seem unstable, most of all where that element is among its competing phases.", "r²SCAN can give a metal moments that are too large, or that the real one lacks, and can choose the wrong order."], "values": {"mean_surface_energy_J_per_m2": 2.33, "work_function_eV": [3.92, 4.0], "mean_tensile_surface_stress_averaged_over_directions_N_per_m": 1.5, "outer_atoms_move_out_from_slab_middle_A": [{"Fe": -0.08}, {"Fe": -0.32}], "moment_within_spheres_of_topmost_atoms_μB": [{"Fe": 3.04, "Zr": 0.7}, {"Fe": 2.8, "Zr": 0.67}], "their_moment_within_spheres_in_the_crystal_μB": [{"Fe": 2.48, "Zr": 0.66}, {"Fe": 2.81, "Zr": 0.66}]}, "structure": {"cell": {"a": 11.749}, "sites": [["Zr", "24e", 0.2956, 0, 0], ["Fe", "4a", 0, 0, 0], ["Fe", "24d", 0, 0.25, 0.25], ["Fe", "32f", 0.1215, 0.1215, 0.1215], ["Fe", "32f", 0.3267, 0.3267, 0.3267]], "relaxed_in": "r²SCAN", "starting_structure": "a calculated one from the Materials Project", "slab": {"atoms": 58, "thickness_A": 13.6, "surface_cell": {"a": 8.31, "b": 8.31, "gamma": 120.0}}}, "ground_state": {"method": "r²SCAN", "program": "dft", "energy_above_hull_meV_per_atom": 5, "magnetic_order": "ferrimagnetic"}, "notes_on_the_results": {"notes": ["Another cut of this face gives 2.34 J/m², as the mean of its two sides."]}, "run_times": {"this_property": ["The learned potential PET-OMat, first guess at the structure, which DFT may not use (29 atoms): 13 s on 4 vCPUs (Intel Xeon).", "The learned potential PET-OMat, screening and relaxations of candidate slabs, 3 runs (at most 96 atoms): from 64 s (1 face) to 79 s (4 faces) on 16 vCPUs, summing to 3.5 min.", "r²SCAN relaxation in a fixed cell (58 atoms, 25 k-points, spin-polarised, cell with vacuum, 5 steps): 8 s on one H100 GPU.", "r²SCAN relaxation in a fixed cell, 4 runs (spin-polarised, cell with vacuum): from 2.5 min (58 atoms, 25 k-points, 5 steps) to 18 min (87 atoms, 20 k-points, 6 steps) on 16 vCPUs, summing to 28 min.", "r²SCAN single point, 2 runs (spin-polarised): 4.2 min (29 atoms, 490 k-points) and 10 min (58 atoms, 49 k-points, cell with vacuum) on 4 vCPUs.", "r²SCAN single point, 2 runs (29 atoms, spin-polarised): 9 s (588 k-points) and 11 s (560 k-points) on one H100 GPU.", "r²SCAN single point, 4 runs (spin-polarised, cell with vacuum): from 94 s (58 atoms, 49 k-points) to 5.6 min (87 atoms, 35 k-points) on 16 vCPUs, summing to 14 min.", "Together these used 13 vCPU-hours and 29 s of an H100.", "These runs were for 5 cuts of its faces together."]}}